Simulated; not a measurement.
{"material": "amorphous SiO₂/largely crystalline HfO₂ with an oxide layer of 50% Be and 50% P, at 3.6×10¹⁴ cations/cm²", "family": "thinner and thicker dipole layers between amorphous silica and largely crystalline hafnia", "design": {"dopant": "P", "codopant": "Be", "share": 50, "cations": 4}, "added_cations_1e14_per_cm2": {"Be": 1.81, "P": 1.81}, "method": "Learned potentials made this structure. NEP89 quenched the two films, and PET-MAD relaxed them, and then, with every mass set to 25 u, melted the middle of the stack at 5000 K, held it at 3200 K for 4.5 ps, cooled it to 1400 K in 9 ps and then to 100 K, and relaxed it. r²SCAN at 500 eV (PAW, Γ point, dipole correction) then relaxed it for up to 12 steps, towards 0.12 eV/Å. Atoms tagged 0 stayed where the potentials put them, and those tagged 2 moved as one body. The undoped stacks' and crystalline oxides' values were calculated beforehand in the DFT code, with the same PAW files. A threshold shift is the vacuum step of a blank, which is the same stack with a layer of HfO₂, less this stack's. In trials with P alone, at eight cations a cell, no chain of bonds joined the silica to the hafnia in 3 of 16 cells. The shift of such a cell is that of two separate faces with the oxide between them, and not of a bonded gate stack. The blank's layer has as many cations as this one. What HSE06 adds to the blank is taken from a blank with eight. No cell was tested for whether bonds still join the silica to the hafnia.", "check_against_measurements": "At this dose the method failed its check. With La, Al and Y, mean shifts from the blank were 0.165 V off, where predicting no shift gives 0.166, though the three came out in the measured order. From the stack with no layer, which wasn't the check's zero, they were 0.05 V off. The measured values were interpolated or scaled from other doses, and the other elements and quantities are unchecked at this one. No measured shift was compared for Be. No measured shift was compared for P.", "limits": "There is no silicon channel, gate metal or fixed charge, and the layer was put at the interface by hand. The potentials have no explicit long-range electrostatics. PET-MAD's energies favour large dipoles more than r²SCAN's do, so it probably exaggerates differences between layers. The slab's free faces can set its gap. The melt's height is fixed by an assumed volume for each oxide, which the added thickness mostly repeats.", "note": "This is one small glass. Its step scatters from glass to glass by 0.6 to 1.2 V, depending on the layer, so only the mean of many is a prediction. A state's shares are as the DFT code divides it among the atoms, and another division would give other shares.", "zero_of_the_shifts": "The blank only adds HfO₂ to HfO₂, which should shift nothing, yet its vacuum step lies 0.21 ± 0.05 V from that of the stack with no layer, for an unknown cause. So the zero of these shifts is unsure by about that much, and those from the blank were mostly more negative than the measured ones. This layer's mean shift is negative from the blank and positive from the stack with no layer, so the calculation doesn't show which way it moves a threshold.", "threshold_shift_of_all_cells_V": {"mean": -0.17, "standard_error": 0.089, "cells": 127, "mean_from_the_stack_with_no_layer": 0.041}, "r2SCAN": {"vacuum_step_hafnia_less_silica_eV": -1.122, "slab_gap_eV": 4.124, "highest_filled_state_shares": {"O": 0.96, "Si": 0.0, "Hf": 0.04, "P": 0.0, "Be": 0.0}, "lowest_empty_state_shares": {"O": 0.48, "Si": 0.0, "Hf": 0.52, "P": 0.0, "Be": 0.0}, "threshold_shift_V": -0.067, "largest_force_left_eV_per_angstrom": 0.115, "dopants": {"Be": {"effective_coordination_number": 2.84, "oxygen_bond_angstrom": 1.528, "share_of_its_oxygens_on_Si": 0.8, "share_of_its_oxygens_on_Hf": 0.0}, "P": {"effective_coordination_number": 3.9, "oxygen_bond_angstrom": 1.534, "share_of_its_oxygens_on_Si": 0.5, "share_of_its_oxygens_on_Hf": 0.5}}, "Si_O_Si_bridges": 39, "oxygens_on_one_Si": 18, "O_O_bonds": 0}, "structure_from_the_learned_potentials": {"cell_angstrom": [10.5, 10.5, 28.0], "elements": "O O Si O O O O O O O Si O O O Si Si O O Si Si O O Si Si O O Si O Si Si O Si Si Si Si Si O Si Si O Si O Si O O O O O Si O O O O O O Si O O O O O O O Si O O Si O O O O O O Hf Hf Hf O O O Hf O O O O O Hf O O O Hf Hf Hf O O O Hf O O O O O Hf O O O O O O O Hf O O O O Hf O Hf O O Hf Hf O O O Hf O O O O O Hf O Hf Hf Hf Hf O Hf O O O Hf O Hf O O O P O O Be Be O P O", "tags": "10100010110100101111011010000011100011111111101011110000100000100001011122112221211122111112122221211212212122121111121221112222222111121112222111111111111", "positions_angstrom": [[3.541, 1.408, 13.602], [10.096, 2.97, 6.203], [2.911, 9.378, 10.554], [10.276, 7.886, 8.326], [8.275, 9.634, 7.683], [0.673, 5.413, 7.444], [5.38, 4.335, 10.642], [6.567, 9.819, 5.538], [1.187, 6.438, 9.905], [5.841, 8.397, 16.881], [7.968, 6.648, 6.552], [1.468, 5.581, 14.569], [10.433, 0.871, 7.747], [6.603, 4.826, 8.544], [7.722, 6.026, 14.982], [10.237, 1.318, 6.193], [1.577, 2.952, 14.407], [3.741, 4.184, 13.992], [8.933, 1.883, 12.475], [1.815, 5.112, 10.57], [8.426, 7.992, 5.696], [3.812, 8.471, 9.594], [8.278, 4.553, 12.441], [3.906, 7.888, 8.102], [2.877, 8.422, 11.936], [9.047, 0.356, 5.568], [1.273, 0.52, 8.578], [5.052, 3.951, 6.722], [8.095, 9.594, 6.07], [8.754, 8.41, 8.634], [3.554, 2.672, 11.319], [6.951, 8.355, 10.737], [4.1, 3.46, 10.08], [2.573, 0.771, 6.038], [4.541, 2.48, 7.173], [5.128, 10.182, 6.203], [8.486, 8.538, 10.201], [3.167, 2.689, 14.473], [9.953, 1.314, 15.414], [4.633, 8.786, 13.94], [6.588, 5.273, 10.121], [6.355, 6.862, 10.495], [2.711, 5.354, 13.581], [2.994, 4.569, 9.607], [2.336, 5.436, 12.039], [2.347, 10.496, 7.474], [7.761, 2.999, 12.598], [4.578, 6.407, 7.953], [10.474, 2.893, 9.854], [0.623, 4.065, 10.706], [7.987, 4.933, 10.892], [9.625, 2.052, 11.001], [7.896, 7.128, 8.121], [5.435, 1.147, 6.885], [3.135, 2.264, 6.377], [9.962, 4.317, 7.165], [8.415, 0.327, 12.535], [4.354, 2.448, 8.78], [2.32, 7.533, 7.863], [6.473, 6.124, 6.195], [8.878, 5.3, 6.442], [1.109, 0.936, 5.358], [6.085, 9.514, 10.087], [0.96, 6.769, 8.338], [9.624, 3.639, 8.612], [4.681, 8.892, 7.088], [5.628, 5.337, 7.345], [1.245, 1.957, 9.379], [3.78, 10.468, 5.279], [3.783, 0.148, 11.061], [0.636, 0.244, 15.393], [1.55, 9.918, 9.815], [5.675, 5.741, 20.71], [6.93, 2.239, 22.292], [0.101, 4.177, 14.757], [3.289, 1.902, 17.834], [8.398, 5.743, 20.897], [5.676, 2.24, 20.71], [5.638, 0.49, 22.667], [4.938, 9.351, 18.375], [5.636, 7.496, 22.666], [1.974, 3.211, 18.454], [3.64, 2.471, 16.012], [3.601, 6.76, 13.747], [0.383, 3.992, 22.658], [9.515, 7.492, 21.185], [9.746, 2.03, 13.91], [1.51, 8.546, 17.704], [0.919, 5.807, 17.455], [7.58, 9.521, 16.254], [6.458, 1.825, 18.814], [6.932, 9.238, 22.292], [9.678, 7.459, 19.111], [3.151, 2.242, 20.906], [5.679, 9.236, 20.708], [9.513, 3.991, 21.184], [0.384, 0.491, 22.659], [9.622, 3.978, 18.993], [8.4, 9.24, 20.898], [4.318, 5.767, 16.981], [7.1, 8.718, 12.356], [4.262, 7.494, 21.196], [9.213, 8.811, 17.002], [8.08, 7.49, 22.715], [2.825, 3.992, 22.718], [7.455, 5.838, 18.076], [5.637, 3.994, 22.667], [10.273, 2.66, 16.367], [8.078, 3.992, 22.71], [1.675, 9.24, 22.292], [1.517, 0.707, 17.86], [0.383, 7.491, 22.659], [3.834, 10.351, 16.968], [8.586, 0.719, 15.948], [6.049, 4.687, 17.492], [4.88, 3.227, 18.526], [0.252, 2.317, 18.445], [0.426, 5.736, 20.702], [7.218, 3.04, 17.564], [1.676, 5.739, 22.29], [6.932, 5.742, 22.292], [3.976, 7.674, 19.02], [4.535, 0.73, 19.131], [9.06, 5.458, 15.758], [9.514, 0.492, 21.186], [3.148, 9.244, 20.906], [2.824, 0.492, 22.721], [3.149, 5.743, 20.904], [0.423, 2.239, 20.704], [8.079, 0.49, 22.713], [4.264, 0.492, 21.197], [9.604, 0.608, 19.055], [9.486, 5.744, 18.053], [2.147, 9.696, 16.165], [10.357, 9.276, 18.525], [4.265, 3.994, 21.195], [6.724, 10.493, 17.976], [5.092, 7.174, 15.505], [9.792, 4.557, 12.997], [0.425, 9.237, 20.704], [8.396, 2.241, 20.898], [1.677, 2.241, 22.29], [2.823, 7.492, 22.719], [2.653, 6.725, 17.695], [7.329, 7.586, 15.125], [2.106, 8.905, 14.192], [6.31, 5.373, 15.566], [3.276, 8.328, 13.439], [3.273, 7.848, 16.173], [5.979, 0.503, 12.23], [3.624, 1.42, 12.102], [5.327, 10.464, 10.946], [7.56, 5.63, 13.411], [7.04, 10.178, 12.924], [6.875, 10.123, 14.405]]}, "structure_after_r2SCAN": {"cell_angstrom": [10.5, 10.5, 28.0], "elements": "O O Si O O O O O O O Si O O O Si Si O O Si Si O O Si Si O O Si O Si Si O Si Si Si Si Si O Si Si O Si O Si O O O O O Si O O O O O O Si O O O O O O O Si O O Si O O O O O O Hf Hf Hf O O O Hf O O O O O Hf O O O Hf Hf Hf O O O Hf O O O O O Hf O O O O O O O Hf O O O O Hf O Hf O O Hf Hf O O O Hf O O O O O Hf O Hf Hf Hf Hf O Hf O O O Hf O Hf O O O P O O Be Be O P O", "tags": "10100010110100101111011010000011100011111111101011110000100000100001011122112221211122111112122221211212212122121111121221112222222111121112222111111111111", "positions_angstrom": [[2.975, 1.414, 13.502], [10.096, 2.97, 6.203], [2.78, 9.348, 10.486], [10.276, 7.886, 8.326], [8.275, 9.634, 7.683], [0.673, 5.413, 7.444], [5.365, 4.401, 10.619], [6.567, 9.819, 5.538], [1.134, 6.397, 9.895], [5.403, 8.459, 16.854], [7.968, 6.648, 6.552], [1.445, 5.797, 14.706], [10.433, 0.871, 7.747], [6.603, 4.826, 8.544], [7.276, 6.112, 14.874], [10.237, 1.318, 6.193], [1.189, 3.205, 14.458], [3.485, 4.132, 13.958], [8.746, 1.881, 12.3], [1.715, 5.07, 10.595], [8.426, 7.992, 5.696], [3.772, 8.468, 9.592], [8.192, 4.662, 12.466], [3.906, 7.888, 8.102], [2.684, 8.405, 11.844], [9.047, 0.356, 5.568], [1.273, 0.52, 8.578], [5.052, 3.951, 6.722], [8.095, 9.594, 6.07], [8.754, 8.41, 8.634], [3.664, 2.652, 11.344], [6.811, 8.447, 10.622], [4.115, 3.468, 10.096], [2.573, 0.771, 6.038], [4.541, 2.48, 7.173], [5.128, 10.182, 6.203], [8.385, 8.587, 10.18], [2.724, 2.705, 14.409], [9.568, 1.435, 15.256], [4.221, 8.948, 13.957], [6.573, 5.345, 10.105], [6.256, 6.941, 10.376], [2.54, 5.381, 13.601], [2.935, 4.531, 9.686], [2.09, 5.463, 12.09], [2.347, 10.496, 7.474], [7.691, 3.098, 12.44], [4.578, 6.407, 7.953], [10.437, 2.854, 9.832], [0.537, 4.003, 10.759], [7.982, 5.099, 10.901], [9.503, 1.983, 10.859], [7.896, 7.128, 8.121], [5.435, 1.147, 6.885], [3.135, 2.264, 6.377], [9.962, 4.317, 7.165], [8.08, 0.377, 12.288], [4.354, 2.448, 8.78], [2.32, 7.533, 7.863], [6.473, 6.124, 6.195], [8.878, 5.3, 6.442], [1.109, 0.936, 5.358], [5.998, 9.64, 9.947], [0.96, 6.769, 8.338], [9.624, 3.639, 8.612], [4.681, 8.892, 7.088], [5.628, 5.337, 7.345], [1.252, 1.944, 9.395], [3.78, 10.468, 5.279], [3.586, 0.158, 10.955], [0.271, 0.367, 15.358], [1.417, 9.85, 9.746], [4.959, 5.795, 20.56], [6.214, 2.293, 22.141], [-0.079, 4.572, 15.094], [2.686, 1.879, 17.734], [7.682, 5.797, 20.746], [4.959, 2.293, 20.559], [4.922, 0.544, 22.516], [4.326, 9.36, 18.245], [4.92, 7.55, 22.516], [1.355, 3.199, 18.285], [3.186, 2.422, 15.94], [3.471, 6.793, 13.636], [-0.333, 4.045, 22.508], [8.798, 7.545, 21.034], [9.543, 1.887, 13.692], [0.871, 8.441, 17.364], [0.307, 5.64, 17.096], [7.092, 9.703, 16.16], [5.883, 1.869, 18.718], [6.216, 9.292, 22.141], [9.117, 7.538, 18.954], [2.434, 2.296, 20.756], [4.962, 9.29, 20.558], [8.796, 4.045, 21.033], [-0.332, 0.544, 22.508], [8.998, 4.023, 18.864], [7.684, 9.294, 20.748], [3.834, 5.789, 16.85], [6.774, 8.796, 12.251], [3.546, 7.548, 21.046], [8.668, 8.938, 16.905], [7.363, 7.543, 22.564], [2.108, 4.045, 22.568], [6.867, 5.804, 17.974], [4.92, 4.047, 22.516], [9.819, 2.777, 16.239], [7.361, 4.045, 22.56], [0.958, 9.294, 22.141], [0.844, 0.633, 17.969], [-0.334, 7.545, 22.508], [3.19, 10.358, 16.874], [8.211, 0.84, 15.845], [5.514, 4.638, 17.294], [4.298, 3.227, 18.344], [-0.397, 2.339, 18.334], [-0.29, 5.789, 20.552], [6.692, 3.026, 17.452], [0.96, 5.793, 22.14], [6.215, 5.795, 22.141], [3.26, 7.703, 18.83], [3.905, 0.736, 19.014], [8.556, 5.629, 15.765], [8.797, 0.546, 21.035], [2.431, 9.298, 20.755], [2.107, 0.546, 22.57], [2.432, 5.797, 20.754], [-0.294, 2.293, 20.554], [7.363, 0.544, 22.563], [3.548, 0.546, 21.047], [8.892, 0.653, 18.922], [8.876, 5.819, 17.964], [1.646, 9.605, 15.922], [9.88, 9.407, 18.381], [3.548, 4.047, 21.044], [6.098, 10.614, 17.806], [4.725, 7.236, 15.459], [9.593, 4.748, 13.262], [-0.292, 9.29, 20.553], [7.68, 2.294, 20.747], [0.96, 2.294, 22.14], [2.106, 7.545, 22.569], [2.092, 6.696, 17.4], [6.831, 7.666, 15.013], [1.68, 8.755, 14.004], [5.87, 5.418, 15.42], [2.982, 8.331, 13.359], [2.883, 7.886, 16.052], [5.655, 0.606, 12.106], [3.471, 1.389, 12.076], [5.139, 10.568, 10.752], [7.25, 5.664, 13.326], [6.732, 10.271, 12.772], [6.565, 10.254, 14.251]]}, "run_times": ["melt and quench of 2 cells with the learned potential PET-MAD, 64 runs (155 atoms): 3,953 to 5,178 s each on 4 vCPUs (AMD EPYC).", "r²SCAN relaxation, 128 runs (155 atoms): 99 to 904 s each on 16 vCPUs (AMD EPYC, Intel Xeon).", "HSE06 single point, 3 runs (155 atoms): 358 to 512 s each on 16 vCPUs (AMD EPYC)."]}